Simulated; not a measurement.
{"formula": "Rb4Ge(P2S6)2", "space_group": "C2/c", "property": "relaxed structure and ground state", "method": {"name": "MS2", "program": "VASP 6.6.1", "in_general": "The crystal is relaxed with density functional theory in VASP, a plane-wave PAW code, using MS2, a meta-GGA functional, with spin. DFT starts from a learned potential's guess (PET-MAD or PET-OMat) where that lies near the starting structure, and from the starting structure too where the guess goes far. A few collinear magnetic orders are tried wherever a moment survives, and the relaxation keeps the starting symmetry unless such an order lowers it. All this is at 0 K, for perfectly ordered crystals, without zero-point energy, spin–orbit coupling, a Hubbard U or long-range dispersion forces. VASP gives the energies, forces and stresses, and our own optimiser moves the atoms and the cell, with the stress corrected for the finite cutoff. In our tests, runs on one structure settled in states up to 0.17 eV per atom apart, and volumes were up to 8% too small."}, "values": {"volume_Å3_per_atom": 28.84, "density_g_per_cm3": 2.53, "formation_energy_eV_per_atom": -0.76, "band_gap_eV": 2.67, "least_direct_gap_eV": 2.69, "magnetic_order": "none"}, "structure": {"cell": {"a": 12.576, "b": 8.239, "c": 23.835, "beta": 101.17}, "sites": [["Rb", "8f", 0.0956, 0.0712, 0.1832], ["Rb", "8f", 0.1885, 0.4818, 0.5465], ["Ge", "4e", 0, 0.5296, 0.25], ["P", "8f", 0.0932, 0.3044, 0.8715], ["P", "8f", 0.1435, 0.4362, 0.3822], ["S", "8f", 0.0401, 0.3106, 0.4173], ["S", "8f", 0.0624, 0.3397, 0.6819], ["S", "8f", 0.072, 0.2205, 0.9454], ["S", "8f", 0.1366, 0.3728, 0.2935], ["S", "8f", 0.1863, 0.1819, 0.8278], ["S", "8f", 0.2028, 0.0739, 0.5795]], "relaxed_in": "MS2", "starting_structure": "a measured one from the Crystallography Open Database", "before_relaxation": {"space_group": "C2/c", "cell": {"a": 12.322, "b": 8.046, "c": 23.574, "beta": 100.62}, "sites": [["Rb", "8f", 0.0935, 0.0725, 0.1861], ["Rb", "8f", 0.1882, 0.4802, 0.5482], ["Ge", "4e", 0, 0.5259, 0.25], ["P", "8f", 0.0905, 0.2996, 0.8719], ["P", "8f", 0.146, 0.4361, 0.3837], ["S", "8f", 0.0431, 0.303, 0.4194], ["S", "8f", 0.0674, 0.343, 0.6817], ["S", "8f", 0.0683, 0.2154, 0.9465], ["S", "8f", 0.1393, 0.3682, 0.2941], ["S", "8f", 0.1826, 0.1726, 0.8266], ["S", "8f", 0.1983, 0.0642, 0.5784]]}}, "measured": ["Measured at an unlisted temperature: a = 12.322 Å, b = 8.046 Å, c = 23.574 Å and β = 100.62° (Morris et al., Journal of the American Chemical Society, 2012; COD 4119039). The relaxed volume is 5.5% larger. In the measured cell, the relaxed fractional coordinates put every atom within 0.10 Å of its measured place."], "notes_on_the_results": {"notes": ["Relaxed Rb₄Ge(P₂S₆)₂: space group C2/c, 42 atoms in the primitive cell, 28.84 Å³ per atom, 2.53 g/cm³", "Neighbours: Rb1 and Rb2 have 10 S at 3.26 to 4.14 Å [2 more S at 4.87 to 4.97 Å]. Ge has 4 S (2 at 2.22 and 2 at 2.24 Å) [GeS₄ tetrahedron, angles 106 to 122°]. P1 and P2 have 3 S at 1.96 to 2.16 Å and 1 P at 2.23 Å. S1 has 1 P at 1.97 Å and 4 Rb (3 at 3.31 to 3.59 and 1 at 4.13 Å). S2 has 1 P at 2.14 Å, 1 Ge at 2.22 Å (P–S–Ge 95°) and 2 Rb at 3.41 and 4.03 Å. S3 and S6 have 1 P at 1.96 to 1.97 Å and 3 Rb at 3.26 to 3.96 Å. S4 has 1 P at 2.16 Å, 1 Ge at 2.24 Å (P–S–Ge 101°) and 3 Rb (1 at 3.58, 1 at 3.69 and 1 at 3.95 Å). S5 has 1 P at 1.99 Å and 4 Rb (2 at 3.47 to 3.51 and 2 at 4.00 to 4.08 Å). The shortest Rb–P distance is 3.87 Å.", "Formation energy: −0.760 eV per atom, from bcc Rb (space group Im-3m), Ge (space group Fd-3m), black P (space group Cmce; measured enthalpies usually start from red P or else from white P, which lies higher) and orthorhombic S₈ (space group Fddd).", "Magnetism: no moments survive from a start with parallel spins.", "Band gap (MS2): 2.67 eV, indirect, from a point near k = (0.43, 0.03, −0.58) to Γ. At their nearest, the two edges' k-points lie 0.24 Å⁻¹ apart. The least direct gap is 2.69 eV, at Γ. Here k is in the reciprocal axes of the conventional cell."]}, "run_times": {"this_calculation": ["The learned potential PET-MAD, first guess at the structure, which DFT may not use (42 atoms): 11 s on 4 vCPUs (Intel Xeon).", "VASP, MS2 single point, 2 runs (42 atoms): 19 min (9 k-points, spin-polarised, light settings) and 21 min (16 k-points) on 16 vCPUs (AMD EPYC).", "The learned potential PET-OMat, finite-difference Hessian to precondition DFT's relaxation (42 atoms): 11 s on 4 vCPUs (Intel Xeon).", "VASP, MS2 relaxation (42 atoms, 9 k-points, 4 steps): 85 min on 32 vCPUs (AMD EPYC).", "VASP, MS2 single point with band energies (42 atoms, 9 k-points, bands at 80 k-points): 61 min on 32 vCPUs (Intel Xeon).", "Together these used 88 vCPU-hours."]}}